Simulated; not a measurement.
{"formula": "Rb2InGaF6", "space_group": "R-3", "property": "spin–orbit splittings at the band edges", "method": {"name": "r²SCAN with spin–orbit coupling", "program": "dft", "known_error": "In our tests on 11 semiconductors with no atom heavier than tellurium, r²SCAN's split-off energies were typically 5% under the measured ones (in Carrier and Wei, arXiv:cond-mat/0403409), while its gaps are usually too narrow, and its spin splittings have had only one test against measurement (Sakano et al., arXiv:1205.3005)."}, "notes": ["The bands, and so the gap, were made self-consistent with spin–orbit coupling, with no atom moved.", "The crystal has an inversion, which with time reversal keeps every level twofold, so no band's spins are split.", "Coordinates of k are in the reciprocal axes of the conventional cell.", "The remaining notes are on the crystal's structure and ground state.", "The gap of a halide in r²SCAN is typically 25 to 35% too narrow, by our tests."], "values": {"r²SCAN_gap_without_the_coupling_eV": 3.89, "r²SCAN_gap_with_the_coupling_eV": 3.88, "valence_top_at": "zone-boundary point k = (0, 0.5, 1)", "conduction_bottom_at": "zone-boundary point k = (0, 0, 1.5)", "valence_spin_splitting_meV": 0, "valence_spin_splitting_coefficient_α_eV_Å": 0, "conduction_spin_splitting_meV": 0, "conduction_spin_splitting_coefficient_α_eV_Å": 0}, "structure": {"cell": {"a": 6.402, "c": 15.028}, "sites": [["Rb", "6c", 0, 0, 0.2531], ["In", "3a", 0, 0, 0], ["Ga", "3b", 0, 0, 0.5], ["F", "18f", 0.0602, 0.4748, 0.2398]], "relaxed_in": "r²SCAN", "starting_structure": "a calculated one from the Alexandria database"}, "ground_state": {"method": "r²SCAN", "program": "dft", "energy_above_hull_meV_per_atom": 54, "magnetic_order": "none"}, "notes_on_the_results": {"notes": ["Without the coupling, neither edge is a threefold level that lies clear of the other bands, so no split-off energy is given."]}, "run_times": {"this_property": ["r²SCAN+SOC single point with band energies (10 atoms, 4×4×4 k-mesh, with a search for the band edges over many further k-points): 12 s on 16 vCPUs (AMD EPYC)."]}}